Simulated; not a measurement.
{"formula": "HfCu3Zn", "space_group": "P2_1/m", "property": "optical response and colour of a metal", "method": {"name": "r²SCAN", "program": "dft", "known_error": "In our tests on 21 metals, its reflectance near 633 nm missed the measured one by 4 percentage points in the median, but by 19 to 28 in copper, TiN and AuAl₂, and in an earlier test by 38 in VN."}, "notes": ["The spectrum is that of independent particles, without local fields or spin–orbit coupling. The free electrons' damping isn't calculated, but taken as 0.1 eV. The transitions between bands are smeared by 0.1 eV, and their lifetimes, which would smooth peaks and dips, are left out.", "A reflectance is a flat surface's at normal incidence, and the colour is that of its mirror reflection in daylight. They and ε are means over polarisations. The film is free-standing and has that mean ε, and the sunlight is AM1.5G. The sphere is far smaller than the wavelength, and a value for a range is a mean over photon energy.", "r²SCAN puts the filled d bands of Cu too high, so any transitions from them begin too low, in a true metal by some tenths of an eV.", "The lowest plasmon is taken as the first energy at which ε₁ rises through zero with an ε₂ under 2, or under 5 if that zero is sharp. The strongest peak of energy loss can lie far higher. Over 8 eV ε₁ often grazes zero, so the plasmon can be many eV wide, and another zero could have counted. Its energy hasn't been tested against measurement."], "values": {"unscreened_plasma_energy_of_free_electrons_eV": 4.2, "least_unscreened_plasma_energy_over_polarisations_eV": 2.98, "polarisation_of_plasmon_and_onset": "in the direction in which the crystal conducts best", "lowest_plasmon_eV": 13.59, "interband_onset_eV": null, "reflectance_percent": {"450 nm": 49, "550 nm": 58, "633 nm": 64, "650 nm": 65}, "permittivity_at_633_nm": {"ε1": -8.5, "ε2": 18}, "interband_ε2": {"0.5 eV": 91, "0.75 eV": 61, "1 eV": 39, "1.25 eV": 34, "1.5 eV": 28, "2 eV": 17, "3 eV": 11, "5 eV": 8.4}, "plasmonic_quality_−ε1/ε2_at_633_nm": 0.48, "colour_CIELAB": {"L*": 81, "a*": 1, "b*": 9, "C*": 9}, "sunlight_absorbed_by_an_opaque_piece_percent": 37, "daylight_through_a_10_nm_film_percent": 28, "width_of_hyperbolic_range_eV": 0.0, "absorption_of_a_small_sphere_in_water_um2_per_um3": {"400 to 700 nm": 19, "700 to 1350 nm": 4.2}, "mean_interband_ε2_from_800_to_2500_nm": 47}, "structure": {"cell": {"a": 5.388, "b": 4.113, "c": 6.682, "beta": 109.54}, "sites": [["Hf", "2e", 0.1846, 0.25, 0.1935], ["Cu", "2e", 0.1537, 0.25, 0.7856], ["Cu", "2e", 0.4881, 0.25, 0.6174], ["Cu", "2e", 0.6372, 0.25, 0.0203], ["Zn", "2e", 0.8096, 0.25, 0.4313]], "relaxed_in": "r²SCAN", "starting_structure": "a calculated one from the Alexandria database"}, "ground_state": {"method": "r²SCAN", "program": "dft", "energy_above_hull_meV_per_atom": 44, "magnetic_order": "none"}, "notes_on_the_results": {"notes": ["The free electrons' plasma energy is 4.20 eV (5.0 along b, 4.3 at 34° from c and 3.0 at 53° from a). The plasmon is given for light polarised in the direction in which the crystal conducts best. That polarisation's ε₁ first rises through zero at 2.57 eV, but with an ε₂ of 9.5 that is too damped to count as a plasmon. The lowest zero that is sharp, or has little loss, is the plasmon at 13.59 eV.", "For light polarised in the direction in which the crystal conducts best, the ε₂ of the transitions between bands is already over 1 at 0.3 eV, the lowest energy that is looked at, so no onset is given. A clear window, in which it stays under 1 just above the plasmon, is looked for only where the plasmon lies under 5 eV.", "At 633 nm, depending on the polarisation, the reflectance runs from 61 to 68%, a contrast of 7 points.", "The absorption of a small sphere of it in water has no strong, clear peak between 0.5 and 5 eV, but rises to 61 μm² per μm³ by 5 eV. The sphere's plasmon needs ε₁ near −3.5 and a small ε₂.", "From 2.58 eV to 4.09 eV, ε₁ is negative for one polarisation and positive for another, and that is the widest of several such stretches. But to count as hyperbolic it has to be larger in size than ε₂ in both, and no such range is 0.05 eV wide. Within that stretch it comes nearest at 3.00 eV, where ε is −3.2 + 8.7i at 18° from a and 2.7 + 10i along b."]}, "run_times": {"this_property": ["r²SCAN single point with independent-particle optics (10 atoms, 420 k-points, 210-point k-mesh for the optics, 152 bands, k·p interpolation between the k-points): 1.7 min on 4 vCPUs (AMD EPYC)."]}}